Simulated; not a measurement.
{"formula": "NbSb", "space_group": "Cmcm", "property": "orbital make-up of the electronic states", "method": {"name": "r²SCAN, with Löwdin's projections of the states", "program": "our DFT code", "known_error": "In our tests on 61 crystals, our DFT code and VASP agreed within 0.05 eV on a centre and 1 point on a share nine times in ten, but another choice of orbitals often changes a share by 10 to 60% of itself, and typically moves a centre by 0.1 eV, or by 0.3 for an early metal's d and 0.7 for a metal's p."}, "notes": ["Our DFT code projects the states on free atoms' orbitals, made orthogonal by Löwdin's method, and our own script averages over energy, so counts and shares are approximate.", "A shell's centre is the mean energy of the middle 80% of its filled states, over all its element's atoms, and its marks are the means around their 10% and 90% points. Its count includes its share of the bonds, so a formally empty shell has one too.", "Energies are from the Fermi level, and states are counted down to −17 eV. A shell may have gaps between its marks, so its centre is a mean and needn't be a level. Weight in a distant band can pull a mark far out, and the centre too.", "Densities of states are of both spins, and are converged to about 5%, except beside narrow peaks and in dips. Those at the Fermi level are averaged over about 0.1 eV, so beside a steep edge they take in its tail.", "The rest of the states lies in shells that aren't named, such as most elements' outer s, or in no orbital, as between the atoms. Most metals' empty p shells aren't projected on, so their neighbours' counts and shares take in part of that weight.", "These states are calculated without spin–orbit coupling, which would split Sb 5p."], "values": {"filled_shells": {"Nb 4d": {"electrons_per_atom": 4.5, "centre_eV": -2.57, "lower_mark_eV": -6.4, "upper_mark_eV": -0.7}, "Sb 5s": {"electrons_per_atom": 1.5, "centre_eV": -10.44, "lower_mark_eV": -12.2, "upper_mark_eV": -6.2}, "Sb 5p": {"electrons_per_atom": 3.3, "centre_eV": -4.09, "lower_mark_eV": -6.9, "upper_mark_eV": -2.0}}, "states_at_the_fermi_level_per_eV_per_atom": 0.44, "mean_states_per_eV_per_atom_in_ranges_from_the_fermi_level": {"−1.5 to 0 eV": 0.43, "−0.3 to 0 eV": 0.41, "0 to 0.3 eV": 0.59, "0 to 1.5 eV": 0.79}, "shares_at_the_fermi_level_percent": {"Nb 4d": 84, "Sb 5p": 10, "Sb 5s": 2, "the rest": 4}, "states_at_the_fermi_level_per_eV_per_atom_of_its_element": {"Nb 4d": 0.73, "Sb 5s": 0.015, "Sb 5p": 0.092}}, "structure": {"cell": {"a": 3.67, "b": 10.051, "c": 13.407}, "sites": [["Nb", "4c", 0, 0.1014, 0.25], ["Nb", "8f", 0, 0.4291, 0.1138], ["Sb", "4c", 0, 0.8135, 0.25], ["Sb", "8f", 0, 0.1408, 0.0464]], "relaxed_in": "r²SCAN", "starting_structure": "a calculated one from the Alexandria database"}, "ground_state": {"method": "r²SCAN", "program": "our DFT code", "energy_above_hull_meV_per_atom": 69, "magnetic_order": "none"}, "notes_on_the_results": {"notes": ["Within 1.5 eV of the Fermi level the density of states, per eV and atom and averaged over about 0.1 eV, is highest (1.13) at the upper end of that range. Within 1.5 eV of the Fermi level it is lowest (0.27) at −0.95 eV."]}, "run_times": {"this_property": ["Our DFT code, r²SCAN single point with density of states (12 atoms, 300 k-points, 1,805-point k-mesh for the density of states): 42 s on 16 vCPUs (AMD EPYC)."]}}